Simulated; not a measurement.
{"material": "amorphous Si₅₃Na₂₆Al₂₁ oxide", "family": "silicate glasses and oxynitrides", "design": {"base": "Si", "second": "Al", "second_percent": 21, "third": "Na", "third_percent": 26, "fourth": null, "fourth_percent": 0, "nitrogen": 0}, "nominal_atomic_percent": {"Al": 8.38, "Na": 10.38, "O": 60.08, "Si": 21.16}, "method": "One cell of this glass, which learned potentials quenched from the melt and DFT then relaxed. One cell's values scatter about the glass's. Springs kept the hot anions from pairing. So fast a quench leaves more disorder than a real glass has, and the composition may really crystallise or unmix. VASP then calculated the cells in r²SCAN+rVV10 at one k-point, without spin. A cell counts as relaxed if no force is over 0.15 eV/Å. A learned potential proposes how the ions follow a strain or a field, and directions in which it slides are pinned. That can leave one cell's modulus a fifth too high. The moduli are Voigt's averages, an upper bound. Neighbours are counted within 1.32 times the cation's usual distance to its three nearest anions, and their means are over the cations. The mean bond length averages each kind of bond's median. The formation energy is from the elements' crystals and molecules, whose runs had their own cutoff and k-meshes, with no correction. The electrons' responses are plain r²SCAN's. The spectrum is of independent electrons on a finer mesh, with the empty bands raised by HSE06's shift. Tauc's line is fitted where α is 30,000 to 200,000 per cm, and no gap is given where it ends well below the cells' lowest transitions. The index is at 633 nm, from ε∞ in a finite field, with that spectrum's dispersion.", "check_against_measurements": {"summary": "Against measurements on dense films and bulk glasses of oxides and oxynitrides, this method's mean error, and its root-mean-square error in a change, were: density 1% low and 5% (45 cases); Young's modulus 18% low and 21% (29 cases); index 1% high and 3% (34 cases); dielectric constant κ 3% low and 37% (76 cases); Tauc gap 13% low and 23% (31 cases, and 1 with no value). Over amorphous materials of all sorts, they were 1% high and 2% for 50 bond lengths, and 1% high and 13% for 53 coordination numbers. No formation energy or thermal conductivity was compared.", "properties": {"density": {"bar": "met", "least_change_taken_as_resolved": "12%"}, "Young's modulus": {"bar": "missed, with an error in a change of 21% (23% among films), against a bar of 11% and 64% for predicting no change", "least_change_taken_as_resolved": "26%"}, "refractive index": {"bar": "missed, with an error in a change of 4.1% among films, against a bar of 3.5% and 19% for predicting no change", "least_change_taken_as_resolved": "7%"}, "dielectric constant κ": {"bar": "missed, with an error in a change of 37% (45% among films), against a bar of 15% and 90% for predicting no change", "least_change_taken_as_resolved": "57%"}, "Tauc gap": {"bar": "missed, with an error in a change of 23%, against a bar of 9% and 39% for predicting no change", "least_change_taken_as_resolved": "26%"}, "mean bond length": {"bar": "missed, with an error in a change of 2.7% among films, against a bar of 2% and 22% for predicting no change", "least_change_taken_as_resolved": "4%"}, "mean coordination number": {"bar": "missed, with an error in a change of 13% (15% among films), against a bar of 10% and 69% for predicting no change", "least_change_taken_as_resolved": "17%"}}}, "atoms_in_the_cell": {"Al": 8, "Na": 10, "O": 59, "Si": 21}, "density_g_per_cm3": 2.466, "youngs_modulus_gpa": 63.113, "mean_coordination": 4.359, "mean_bond_length_angstrom": 1.933, "formation_energy_ev_per_atom": -2.898, "static_dielectric_constant": 5.927, "refractive_index": 1.512, "tauc_gap_ev": 6.028, "bulk_modulus_gpa": 36.466, "shear_modulus_gpa": 26.046, "electronic_dielectric_constant": 2.258, "hse06_gap_between_levels_at_gamma_ev": 4.954, "failures": [], "structure_from_the_learned_potential": {"cubic_cell_side_angstrom": 11.086, "positions_angstrom": {"Al": [[3.786, 10.81, 10.438], [5.383, 8.285, 0.699], [10.659, 7.246, 6.252], [2.047, 0.643, 6.707], [1.688, 3.661, 1.701], [10.32, 2.119, 7.108], [2.379, 8.905, 10.961], [8.667, 0.187, 8.696]], "Na": [[0.344, 0.947, 10.335], [6.298, 7.305, 6.944], [4.261, 6.152, 8.78], [10.259, 9.22, 3.574], [0.529, 4.084, 9.686], [3.32, 6.495, 5.917], [5.66, 0.992, 8.34], [2.071, 0.62, 2.272], [0.517, 8.751, 8.592], [6.113, 8.846, 3.963]], "O": [[10.65, 6.322, 1.789], [0.112, 3.616, 7.401], [9.13, 2.577, 5.92], [2.135, 2.546, 0.372], [8.275, 5.162, 5.792], [7.515, 3.553, 7.721], [5.598, 7.17, 10.434], [4.591, 3.427, 1.012], [6.967, 8.95, 0.688], [4.66, 2.862, 7.29], [8.524, 1.313, 3.144], [2.585, 2.815, 2.951], [9.834, 10.061, 8.07], [8.049, 2.822, 10.121], [0.863, 6.046, 6.257], [9.662, 7.116, 4.818], [3.642, 3.599, 9.607], [1.441, 3.724, 5.152], [11.034, 6.527, 10.227], [5.776, 4.769, 2.831], [0.107, 8.934, 6.121], [5.21, 5.378, 6.568], [10.025, 7.144, 7.889], [6.524, 3.244, 5.443], [2.353, 1.816, 8.025], [2.423, 10.132, 7.257], [9.611, 1.724, 0.86], [7.257, 6.72, 3.763], [9.04, 4.927, 3.326], [2.574, 8.363, 9.302], [2.648, 1.356, 5.22], [5.76, 2.067, 3.128], [0.218, 0.602, 6.536], [4.04, 9.362, 0.468], [4.159, 8.028, 7.268], [7.036, 9.02, 5.938], [7.493, 0.237, 7.319], [4.403, 10.242, 8.916], [8.385, 7.131, 10.007], [7.248, 6.105, 1.11], [5.268, 7.401, 2.242], [3.999, 3.697, 4.92], [7.224, 3.078, 1.402], [11.079, 0.302, 2.742], [9.187, 10.521, 5.477], [6.676, 0.132, 1.753], [6.752, 0.08, 4.562], [7.879, 10.963, 10.261], [2.518, 4.473, 7.492], [9.369, 4.88, 9.089], [0.138, 3.758, 2.443], [2.047, 10.625, 10.792], [1.464, 7.86, 0.854], [9.801, 1.538, 8.653], [1.644, 5.158, 0.68], [4.414, 1.297, 10.643], [9.073, 10.349, 1.509], [6.823, 5.091, 9.722], [9.397, 4.313, 0.726]], "Si": [[7.566, 10.493, 5.897], [10.38, 10.265, 6.553], [3.453, 9.168, 8.1], [6.942, 0.926, 3.178], [7.653, 10.382, 0.676], [7.935, 3.592, 6.146], [5.147, 3.893, 6.049], [8.576, 6.004, 4.442], [3.69, 2.687, 10.971], [2.677, 2.83, 4.553], [7.95, 4.084, 9.139], [0.703, 6.476, 0.63], [5.793, 3.322, 2.103], [9.684, 6.469, 9.286], [3.272, 3.131, 8.083], [8.565, 2.93, 0.552], [10.092, 4.82, 2.123], [9.683, 0.673, 2.163], [6.363, 6.231, 2.474], [7.027, 6.442, 10.618], [1.144, 4.483, 6.538]]}}, "structure_relaxed_by_dft": {"cubic_cell_side_angstrom": 11.006, "positions_angstrom": {"Al": [[3.722, 10.684, 10.102], [5.331, 8.285, 0.727], [10.585, 7.258, 6.187], [2.042, 0.677, 6.616], [1.638, 3.545, 1.665], [10.283, 2.14, 7.075], [2.491, 8.664, 10.581], [8.653, 0.214, 8.641]], "Na": [[0.363, 0.824, 10.4], [6.373, 7.242, 7.147], [4.173, 6.0, 8.812], [10.025, 9.094, 3.51], [0.279, 3.89, 9.682], [3.332, 6.32, 5.842], [5.724, 1.072, 8.346], [2.134, 0.58, 2.879], [0.671, 8.876, 8.453], [5.456, 8.602, 4.646]], "O": [[10.666, 6.298, 1.777], [0.099, 3.661, 7.386], [9.091, 2.568, 5.883], [2.102, 2.376, 0.39], [8.247, 5.142, 5.812], [7.415, 3.463, 7.689], [5.514, 7.138, 10.388], [4.574, 3.303, 0.971], [6.937, 8.887, 0.683], [4.628, 2.83, 7.263], [8.425, 1.293, 3.21], [2.627, 2.872, 2.937], [9.806, 10.035, 7.96], [7.955, 2.797, 10.102], [0.871, 6.065, 6.183], [9.568, 7.112, 4.771], [3.556, 3.596, 9.564], [1.399, 3.71, 5.133], [10.94, 6.437, 10.12], [5.604, 4.761, 2.807], [0.139, 8.923, 5.997], [5.241, 5.359, 6.681], [9.95, 7.158, 7.817], [6.481, 3.266, 5.387], [2.298, 1.828, 7.943], [2.417, 10.071, 7.082], [9.538, 1.737, 0.936], [7.099, 6.652, 3.832], [8.954, 4.953, 3.3], [2.804, 8.085, 8.92], [2.68, 1.385, 5.13], [5.662, 2.034, 3.152], [0.233, 0.662, 6.431], [4.009, 9.329, 0.3], [4.254, 8.152, 6.677], [7.116, 8.902, 6.03], [7.485, 0.29, 7.266], [4.481, 10.126, 8.631], [8.292, 7.09, 9.93], [7.161, 6.098, 1.158], [5.149, 7.409, 2.269], [3.956, 3.816, 4.96], [7.19, 3.115, 1.5], [0.01, 0.328, 2.814], [9.123, 10.494, 5.37], [6.624, 0.169, 1.728], [6.627, 0.016, 4.573], [7.884, 10.896, 10.204], [2.526, 4.49, 7.419], [9.235, 4.862, 8.975], [0.125, 3.717, 2.472], [1.983, 10.308, 10.201], [1.642, 7.67, 0.658], [9.792, 1.571, 8.638], [1.601, 4.98, 0.59], [4.34, 1.241, 10.39], [9.026, 10.283, 1.561], [6.719, 5.051, 9.693], [9.35, 4.319, 0.716]], "Si": [[7.53, 10.404, 5.875], [10.323, 10.244, 6.434], [3.551, 9.085, 7.75], [6.845, 0.884, 3.201], [7.62, 10.319, 0.694], [7.89, 3.568, 6.125], [5.141, 3.904, 6.078], [8.472, 5.993, 4.446], [3.635, 2.599, 10.869], [2.684, 2.905, 4.535], [7.838, 4.044, 9.097], [0.748, 6.356, 0.553], [5.714, 3.294, 2.125], [9.594, 6.444, 9.19], [3.228, 3.131, 8.035], [8.494, 2.938, 0.606], [10.039, 4.821, 2.129], [9.609, 0.691, 2.241], [6.236, 6.226, 2.505], [6.944, 6.413, 10.578], [1.125, 4.511, 6.509]]}}, "run_times": ["melt and quench on the learned potential PET-MAD-S 1.6 (with VASP's single points, to correct its pressure), 6 runs (98 to 102 atoms): 3,934 to 4,317 s each on 4 vCPUs (AMD EPYC).", "r²SCAN+rVV10 relaxation in VASP, 6 runs (98 to 102 atoms): 631 to 2,565 s each on 16 vCPUs (AMD EPYC, Intel Xeon).", "r²SCAN response to a field in VASP, 4 runs (98 to 102 atoms): 1,146 to 2,067 s each on 16 vCPUs (AMD EPYC).", "r²SCAN+rVV10 force constants in VASP, 4 runs (98 to 102 atoms): 949 to 1,215 s each on 16 vCPUs (AMD EPYC, Intel Xeon).", "r²SCAN+rVV10 elastic constants in VASP, 6 runs (98 to 102 atoms): 1,271 to 2,330 s each on 16 vCPUs (AMD EPYC, Intel Xeon).", "HSE06 levels in VASP, 4 runs (98 to 102 atoms): 147 to 251 s each on 16 vCPUs (AMD EPYC, Intel Xeon).", "r²SCAN optical spectrum in VASP, 4 runs (98 to 102 atoms): 290 to 676 s each on 16 vCPUs (AMD EPYC, Intel Xeon).", "r²SCAN response to a field in VASP (again, by damped steps, as the Born charges had missed their sum rule), 2 runs (98 to 102 atoms): 1,814 to 2,909 s each on 16 vCPUs (AMD EPYC)."]}